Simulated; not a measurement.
{"formula": "RuVSe4", "space_group": "P1", "property": "plasma frequency and Fermi velocity", "method": {"name": "r²SCAN+rVV10", "program": "The DFT code and BoltzTraP2 26.3.1", "known_error": "In our tests on 28 metals, its plasma frequencies missed the measured ones by 13% in the median and were mostly too high, most of all in the magnets Fe and FeSn, at 1.7 and 2.6 times the measured."}, "notes": ["BoltzTraP2 interpolated the bands from 1250 irreducible k-points. The sums over the Fermi surface are at 300 K, without spin–orbit coupling. The plasma frequency is Drude's, unscreened. All electrons are taken to have one mean free path λ, which isn't calculated. Correlations that make electrons heavier are left out."], "caution": "Some of these results are doubtful; see the notes after them.", "structure": {"cell": {"a": 5.867, "b": 6.633, "c": 6.88, "alpha": 104.23, "beta": 110.77, "gamma": 90.05}, "sites": [["Ru", "1a", 0, 0, 0], ["Ru", "1a", 0.0008, 0.5652, 0.0039], ["V", "1a", 0.4036, 0.2864, 0.0184], ["V", "1a", 0.4043, 0.7865, 0.018], ["Se", "1a", 0.0108, 0.2194, 0.7494], ["Se", "1a", 0.023, 0.7068, 0.7169], ["Se", "1a", 0.4109, 0.1045, 0.2868], ["Se", "1a", 0.4131, 0.606, 0.2882], ["Se", "1a", 0.5398, 0.9761, 0.7996], ["Se", "1a", 0.5416, 0.4862, 0.8012], ["Se", "1a", 0.8735, 0.8453, 0.2394], ["Se", "1a", 0.8816, 0.3324, 0.2032]], "relaxed_in": "r²SCAN+rVV10", "starting_structure": "a calculated one from the Alexandria database"}, "values": {"plasma_frequency_eV": 0.9, "rms_fermi_velocity_1e5_m_per_s": 2.07, "resistivity_times_mean_free_path_1e-16_ohm_m2": 132, "lowest_plasma_frequency_eV": 0.74, "highest_plasma_frequency_eV": 1.04, "resistivity_times_mean_free_path_along_best_axis_1e-16_ohm_m2": 102, "resistivity_times_mean_free_path_along_worst_axis_1e-16_ohm_m2": 180}, "ground_state": {"method": "r²SCAN+rVV10", "program": "dft", "energy_above_hull_meV_per_atom": 46, "magnetic_order": "none"}, "notes_on_the_results": {"notes": ["The plasma frequency is 1.04 eV at 4° from b, 0.89 at 12° from [101] and 0.74 at 12° from [10−1], with a root mean square of 0.90. On their own k-mesh, these sums have 0.14 states per eV and atom at the Fermi level.", "The resistivity times λ is 102 × 10⁻¹⁶ Ω m² at 5° from b, 134 at 9° from [101] and 180 at 12° from [10−1], with a harmonic mean of 132.", "In this method it has few carriers, whose number rests on a slight overlap of the bands, so these figures are only rough.", "The remaining notes are on the crystal's structure and ground state.", "The crystal's relaxation began in space group Cm with 6 atoms in the primitive cell, and didn't keep that symmetry."]}, "run_times": {"this_property": ["r²SCAN+rVV10 single point with band energies, 3 runs (12 atoms, 210 k-points): from 2.8 min (bands at 320 k-points) to 5.3 min (bands at 170 k-points) on 4 vCPUs (Intel Xeon), summing to 12 min.", "r²SCAN+rVV10 single point with band energies, 2 runs (12 atoms, 210 k-points): 1.7 min (bands at 451 k-points) and 5.0 min (bands at 1,250 k-points) on 16 vCPUs (Intel Xeon).", "BoltzTraP2, band interpolation and Boltzmann transport, 3 runs (12 atoms, 4 bands): from 3 s (170 irreducible k-points) to 5 s (1,250 irreducible k-points) on 4 vCPUs (AMD EPYC), summing to 11 s.", "Together these used 2.6 vCPU-hours."]}}